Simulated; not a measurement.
{"formula": "Ba2Mn3Sb2O2", "space_group": "I4/mmm", "property": "shifts of the vibrations at Γ with pressure", "method": {"name": "harmonic modes at Γ, from force constants by displacements in r²SCAN, in cells with 2% less and more volume, with the shape and atoms relaxed, in the same magnetic order", "program": "The DFT code, with our own scripts for the modes and their slopes", "known_error": "In our only test on a metal, Sb, the slope was nearly twice the measured one, while in 14 insulators without moments, half of 62 measured slopes, all under 10 cm⁻¹ per GPa, were met within 0.4."}, "notes": ["A Grüneisen parameter is −d ln ν/d ln V, and a slope is that times the frequency over the bulk modulus, both at zero pressure and 0 K.", "In our tests, two codes' Grüneisen parameters differed by up to 0.15 for lines above 170 cm⁻¹, and mostly by up to 0.4 for those from 90 to 150, and none under 90 was compared. For a line near 90 cm⁻¹ that pressure softens fast, they were −5.9 and −4.4.", "In our tests on 20 non-magnetic metals in r²SCAN, 1.5 times the k-points along each axis changed the highest line's Grüneisen parameter by 3% or less in 18, and by 10 and 14% in the other two.", "The magnetic order lowers the symmetry, and so splits some lines. Their means are given.", "The k-points can move a metal's low modes far: in our tests a denser mesh raised one by half in one metal, and made a large imaginary one real in another.", "Wavevectors q are in the reciprocal axes of the conventional cell.", "The values leave out spin–orbit coupling.", "The remaining notes are on the crystal's structure and ground state.", "r²SCAN can give a metal moments that are too large, or that the real one lacks, and can choose the wrong order.", "r²SCAN's large moments on Mn made several metals' volumes over 5% too large in our tests."], "caution": "Some of these results are doubtful; see the notes after them.", "structure": {"cell": {"a": 4.337, "c": 20.983}, "sites": [["Ba", "4e", 0, 0, 0.4176], ["Mn", "2a", 0, 0, 0], ["Mn", "4d", 0, 0.5, 0.25], ["Sb", "4e", 0, 0, 0.1706], ["O", "4c", 0, 0.5, 0]], "relaxed_in": "r²SCAN", "starting_structure": "a calculated one from the Materials Project"}, "values": {"highest_mode_slope_cm-1_per_GPa": 6.8, "highest_mode_gruneisen_parameter": 1.07, "least_gruneisen_parameter_of_modes_from_50_cm-1": 0.74, "modes": [{"frequency_cm-1": 62, "symmetry": "A2u", "allowed_in": "infrared", "gruneisen_parameter": 3.1, "slope_cm-1_per_GPa": 3.5, "kinetic_energy_and_motion": "Mn 41%, Sb 34%, Ba 23%"}, {"frequency_cm-1": 67, "symmetry": "Eg", "allowed_in": "Raman", "gruneisen_parameter": 0.8, "slope_cm-1_per_GPa": 1.0, "kinetic_energy_and_motion": "Ba 50%, Sb 40%"}, {"frequency_cm-1": 75, "symmetry": "Eu", "allowed_in": "infrared", "gruneisen_parameter": 2.7, "slope_cm-1_per_GPa": 3.7, "kinetic_energy_and_motion": "Ba 34%, Mn 32%, Sb 29%"}, {"frequency_cm-1": 99, "symmetry": "Eg", "allowed_in": "Raman", "gruneisen_parameter": 1.9, "slope_cm-1_per_GPa": 3.5, "kinetic_energy_and_motion": "Ba 50%, Sb 34%, Mn 16%"}, {"frequency_cm-1": 118, "symmetry": "A2u", "allowed_in": "infrared", "gruneisen_parameter": 1.2, "slope_cm-1_per_GPa": 2.7, "kinetic_energy_and_motion": "Mn 58%, Ba 37%"}, {"frequency_cm-1": 127, "symmetry": "A1g", "allowed_in": "Raman", "gruneisen_parameter": 0.8, "slope_cm-1_per_GPa": 1.9, "kinetic_energy_and_motion": "Sb 58%, Ba 42%"}, {"frequency_cm-1": 149, "symmetry": "A1g", "allowed_in": "Raman", "gruneisen_parameter": 0.9, "slope_cm-1_per_GPa": 2.3, "kinetic_energy_and_motion": "Ba 58%, Sb 42%"}, {"frequency_cm-1": 151, "symmetry": "Eu", "allowed_in": "infrared", "gruneisen_parameter": 1.4, "slope_cm-1_per_GPa": 4.0, "kinetic_energy_and_motion": "Mn 64%, Ba 26%"}, {"frequency_cm-1": 162, "symmetry": "B1g", "allowed_in": "Raman", "gruneisen_parameter": 1.0, "slope_cm-1_per_GPa": 2.9, "kinetic_energy_and_motion": "Mn 100%"}, {"frequency_cm-1": 186, "symmetry": "Eu", "allowed_in": "infrared", "gruneisen_parameter": 1.15, "slope_cm-1_per_GPa": 3.9, "kinetic_energy_and_motion": "Mn 63%, Sb 37%"}, {"frequency_cm-1": 193, "symmetry": "Eg", "allowed_in": "Raman", "gruneisen_parameter": 1.27, "slope_cm-1_per_GPa": 4.4, "kinetic_energy_and_motion": "Mn 74%, Sb 25%"}, {"frequency_cm-1": 198, "symmetry": "B2u", "allowed_in": "neither Raman nor infrared", "gruneisen_parameter": 2.32, "slope_cm-1_per_GPa": 8.3, "kinetic_energy_and_motion": "O 100%"}, {"frequency_cm-1": 215, "symmetry": "Eu", "allowed_in": "infrared", "gruneisen_parameter": 3.47, "slope_cm-1_per_GPa": 13.5, "kinetic_energy_and_motion": "O 81%, Mn 18%; stretches Mn–O"}, {"frequency_cm-1": 220, "symmetry": "A2u", "allowed_in": "infrared", "gruneisen_parameter": 0.95, "slope_cm-1_per_GPa": 3.8, "kinetic_energy_and_motion": "Mn 71%, Sb 27%"}, {"frequency_cm-1": 312, "symmetry": "A2u", "allowed_in": "infrared", "gruneisen_parameter": 0.74, "slope_cm-1_per_GPa": 4.2, "kinetic_energy_and_motion": "O 88%"}, {"frequency_cm-1": 351, "symmetry": "Eu", "allowed_in": "infrared", "gruneisen_parameter": 1.07, "slope_cm-1_per_GPa": 6.8, "kinetic_energy_and_motion": "O 100%; stretches Mn–O"}], "bulk_modulus_GPa": 55, "percent_change_of_axes_for_1_percent_of_volume": {"a": 0.23, "c": 0.54}}, "ground_state": {"method": "r²SCAN", "program": "dft", "energy_above_hull_meV_per_atom": 9, "magnetic_order": "antiferromagnetic"}, "notes_on_the_results": {"notes": ["If it's really a metal, free electrons largely hide the infrared lines.", "Its harmonic spectrum, by frozen waves, has a mode of 179i cm⁻¹ at q = (1/2, 1/2, 1/2), so the crystal may distort at 0 K, and all of this is for the undistorted structure. r²SCAN can invent an imaginary mode in a magnetic metal: in our test it gave a stable ferromagnet (hcp Co) a large one, in two programs.", "The remaining notes are on the crystal's structure and ground state.", "In its magnetic order, a distortion shifts atoms by up to 0.01 Å, which is averaged out in the structure that is given.", "The ground state's bands, in r²SCAN, touch or overlap only slightly, and that functional can close a real gap."]}, "run_times": {"this_property": ["r²SCAN relaxation in a fixed cell, 6 runs (18 atoms, 252 k-points, spin-polarised): from 25 s (1 step) to 47 s (3 steps) on 16 vCPUs (AMD EPYC), summing to 3.5 min.", "r²SCAN finite-difference Γ-point phonons with their ground state, 3 runs (18 atoms, 252 k-points, spin-polarised): 41 to 50 min each on 16 vCPUs (AMD EPYC), summing to 2.3 h.", "Together these used 38 vCPU-hours."]}}